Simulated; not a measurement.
{"material": "amorphous Sc₀.₇Zr₀.₃O₁.₆₅ on Si", "family": "amorphous insulators on silicon, germanium and other cubic channels", "design": {"channel": "Si", "host": "Sc", "guest": "Zr", "share": 0.3, "nitrogen": 0}, "what": "one periodic stack of partly crystallised Sc₀.₇Zr₀.₃O₁.₆₅ and Si(001), with two interfaces", "formula": "Sc30Zr13O87Si88", "method": "A stack is periodic, with two abrupt interfaces on Si(001), and has no native oxide, interlayer, hydrogen or fixed charge. The insulator has just enough extra anions to take the electrons of the faces' cut bonds. The insulator was melted and quenched between the faces by the learned potential PET-MAD, with every mass set to 25 u, under restraints that keep the channel whole, its back bonds free of anions, the anions apart and the film unpolarised. Then r²SCAN relaxed it for up to about eight steps at one k-point, with the channel's inner planes held, and lined up the two sides by the potentials at their atoms. The insulator's edges are medians over 6 cells of the glass alone, which PET-MAD quenched and r²SCAN relaxed. They are from PBE0 with 1/ε∞ of exact exchange, in one snapshot of PET-MAD's zero-point and 300 K vibrations. The channel's edges are HSE06's at r²SCAN's lattice, with the valence edge raised as spin–orbit coupling raises r²SCAN's. The code is our DFT code, but for the channel's lattice and spin–orbit shift and the glass's ε∞, which are VASP's.", "check_against_measurements": {"summary": "This method failed its check, against internal photoemission from one group on 12 channels and photoemission from seven groups on silicon. Between channels, a change in the insulator's conduction edge over the channel's valence edge was 0.68 eV off (root mean square), where 0.5 was allowed and predicting no change gives 0.70. A change of insulator was 0.69 eV off for electrons, against 0.64, and 0.87 for holes, against 0.92. Without silica, both were about twice as far off as predicting no change. Against internal photoemission, the conduction edges of insulators other than silica lay 0.5 eV too low on silicon, on average, and 0.5 eV too high on germanium. Barriers for holes were 0.7 eV too high on average, and Al₂O₃'s and HfO₂'s on silicon 0.9 to 2.3 eV too high. Nine of the alloy channels weren't compared, SiGe among them. The channel's gap, which the barrier for electrons subtracts, is unchecked, as are the density, the permittivity and the bonds.", "properties": {}}, "caveats": ["The potential feels no long-range field, and it sets where the ions near the interface end up, and so the interface's dipole. Melting eight pairs again in r²SCAN moved their mean barriers by up to 0.7 eV, and the standard errors leave that out.", "A stack has a gap if r²SCAN gives it over 0.3 eV at its one k-point. The others are averaged in, and the mean is unsound if they are the majority.", "By our own rule, a cell is partly crystallised if its cations' strongest Bragg peak is over half a perfect crystal's. Glassy ones have 0.15 to 0.4 of it, and some lie between.", "The hybrid's gaps of these glasses can miss those of real films by about 2 eV either way. Silica's is 9.9 eV against a measured 8.9 (Afanas'ev and Stesmans, 2000)."], "against_photoemission": "This very pair wasn't compared. In the check's Sc₂O₃ on Si, the insulator's conduction edge over the channel's valence edge is 0.33 eV below one group's measured value, and the barrier for holes is 0.51 eV above what follows from that group's gap of the insulator. This design may miss by another amount.", "this_stack": {"electron_barrier_ev": 0.971, "hole_barrier_ev": 3.737, "r2scan_gap_at_one_k_point_ev": 0.744}, "mean_of_all_stacks": {"electron_barrier_ev": 1.398, "hole_barrier_ev": 3.311, "percent_with_a_gap": 100.0}, "partly_crystallised": true, "strongest_bragg_peak_of_the_cations": 0.558, "mean_atom_of_the_channel_faces": {"bonds_to_insulator_anions": 1.938, "bonds_to_insulator_cations": 0.0, "bonds_along_the_face": 0.0, "share_with_under_four_bonds": 0.062}, "largest_force_left_ev_angstrom": 0.052, "quench_ps": 14.1, "structure_from_learned_potential": {"lattice_angstrom": [[10.88, 0.0, 0.0], [0.0, 10.88, 0.0], [0.0, 0.0, 30.321]], "sites_fractional": [["Si", 0.9843, 0.9701, 0.4564], ["Si", 0.2661, 0.2622, 0.4466], ["Si", 0.0182, 0.5111, 0.4455], ["Si", 0.2306, 0.7128, 0.4562], ["Si", 0.5178, 0.0324, 0.4481], ["Si", 0.7273, 0.218, 0.4308], ["Si", 0.4758, 0.4684, 0.4569], ["Si", 0.7694, 0.7658, 0.4548], ["Si", 0.1294, 0.3743, 0.4016], ["Si", 0.3766, 0.1273, 0.401], ["Si", 0.1303, 0.8682, 0.4101], ["Si", 0.378, 0.6188, 0.409], ["Si", 0.6221, 0.3847, 0.4046], ["Si", 0.8922, 0.1135, 0.4042], ["Si", 0.6235, 0.8728, 0.4093], ["Si", 0.8749, 0.6287, 0.4054], ["Si", 0.0021, 0.2501, 0.3587], ["Si", 0.2482, 0.996, 0.3608], ["Si", 0.0022, 0.7522, 0.3605], ["Si", 0.2546, 0.5019, 0.359], ["Si", 0.5015, 0.2531, 0.3579], ["Si", 0.7477, 0.9961, 0.3606], ["Si", 0.4999, 0.7489, 0.3624], ["Si", 0.7523, 0.5042, 0.3598], ["Si", 0.125, 0.125, 0.314], ["Si", 0.375, 0.375, 0.314], ["Si", 0.125, 0.625, 0.314], ["Si", 0.375, 0.875, 0.314], ["Si", 0.625, 0.125, 0.314], ["Si", 0.875, 0.375, 0.314], ["Si", 0.625, 0.625, 0.314], ["Si", 0.875, 0.875, 0.314], ["Si", 0.0, 0.0, 0.2691], ["Si", 0.25, 0.25, 0.2691], ["Si", 0.0, 0.5, 0.2691], ["Si", 0.25, 0.75, 0.2691], ["Si", 0.5, 0.0, 0.2691], ["Si", 0.75, 0.25, 0.2691], ["Si", 0.5, 0.5, 0.2691], ["Si", 0.75, 0.75, 0.2691], ["Si", 0.125, 0.375, 0.2243], ["Si", 0.375, 0.125, 0.2243], ["Si", 0.125, 0.875, 0.2243], ["Si", 0.375, 0.625, 0.2243], ["Si", 0.625, 0.375, 0.2243], ["Si", 0.875, 0.125, 0.2243], ["Si", 0.625, 0.875, 0.2243], ["Si", 0.875, 0.625, 0.2243], ["Si", 0.0, 0.25, 0.1794], ["Si", 0.25, 0.0, 0.1794], ["Si", 0.0, 0.75, 0.1794], ["Si", 0.25, 0.5, 0.1794], ["Si", 0.5, 0.25, 0.1794], ["Si", 0.75, 0.0, 0.1794], ["Si", 0.5, 0.75, 0.1794], ["Si", 0.75, 0.5, 0.1794], ["Si", 0.125, 0.125, 0.1346], ["Si", 0.375, 0.375, 0.1346], ["Si", 0.125, 0.625, 0.1346], ["Si", 0.375, 0.875, 0.1346], ["Si", 0.625, 0.125, 0.1346], ["Si", 0.875, 0.375, 0.1346], ["Si", 0.625, 0.625, 0.1346], ["Si", 0.875, 0.875, 0.1346], ["Si", 0.9989, 0.0008, 0.0885], ["Si", 0.2504, 0.2521, 0.0884], ["Si", 0.0001, 0.4987, 0.088], ["Si", 0.2509, 0.751, 0.0889], ["Si", 0.4992, 0.0002, 0.089], ["Si", 0.7526, 0.2519, 0.0894], ["Si", 0.4988, 0.4996, 0.0892], ["Si", 0.7531, 0.7505, 0.0893], ["Si", 0.1272, 0.3766, 0.0417], ["Si", 0.3763, 0.1269, 0.0433], ["Si", 0.1264, 0.8766, 0.0438], ["Si", 0.3753, 0.6245, 0.0436], ["Si", 0.6299, 0.3792, 0.0449], ["Si", 0.8794, 0.1322, 0.0431], ["Si", 0.6311, 0.8791, 0.045], ["Si", 0.8781, 0.628, 0.043], ["Si", 0.0243, 0.2331, 0.9954], ["Si", 0.2316, 0.0202, 0.9988], ["Si", 0.024, 0.7329, 0.9982], ["Si", 0.2324, 0.5211, 0.9965], ["Si", 0.5259, 0.2344, 0.0016], ["Si", 0.7346, 0.0265, 0.0001], ["Si", 0.5247, 0.7327, 0.0031], ["Si", 0.7324, 0.5241, 0.999], ["Sc", 0.0032, 0.2679, 0.8816], ["O", 0.0262, 0.0189, 0.5034], ["Sc", 0.7424, 0.2397, 0.8214], ["O", 0.3553, 0.1666, 0.8748], ["Sc", 0.2908, 0.5358, 0.7403], ["O", 0.2727, 0.4788, 0.9474], ["O", 0.8095, 0.3337, 0.773], ["O", 0.4743, 0.0525, 0.6304], ["O", 0.6214, 0.6364, 0.8727], ["O", 0.8776, 0.5854, 0.6496], ["O", 0.0726, 0.4776, 0.6163], ["Sc", 0.283, 0.0191, 0.7465], ["O", 0.8698, 0.7962, 0.6114], ["Sc", 0.1678, 0.2734, 0.717], ["O", 0.6282, 0.8519, 0.697], ["O", 0.9577, 0.4364, 0.4854], ["O", 0.9287, 0.574, 0.7556], ["O", 0.778, 0.4797, 0.951], ["Sc", 0.026, 0.6711, 0.6144], ["O", 0.1282, 0.6272, 0.9894], ["O", 0.125, 0.123, 0.8569], ["Sc", 0.2909, 0.0929, 0.6423], ["O", 0.9084, 0.0681, 0.7681], ["O", 0.7916, 0.4253, 0.6961], ["Zr", 0.7653, 0.9608, 0.7429], ["O", 0.407, 0.1347, 0.7881], ["Sc", 0.0138, 0.7514, 0.7428], ["O", 0.6254, 0.6274, 0.9894], ["O", 0.4164, 0.7646, 0.6357], ["O", 0.0139, 0.0614, 0.6195], ["O", 0.2753, 0.9743, 0.9507], ["O", 0.6268, 0.8715, 0.7846], ["O", 0.1565, 0.8689, 0.8595], ["O", 0.1139, 0.6195, 0.8672], ["O", 0.653, 0.8797, 0.8706], ["O", 0.0259, 0.2733, 0.564], ["O", 0.2442, 0.9549, 0.6845], ["O", 0.3728, 0.3604, 0.4625], ["O", 0.5761, 0.438, 0.6213], ["Sc", 0.2518, 0.7813, 0.6684], ["O", 0.2933, 0.3585, 0.7668], ["O", 0.406, 0.4366, 0.6885], ["O", 0.3816, 0.8682, 0.7705], ["O", 0.1306, 0.8918, 0.774], ["Zr", 0.5037, 0.271, 0.8896], ["O", 0.8832, 0.8502, 0.6969], ["O", 0.873, 0.1506, 0.8581], ["O", 0.7869, 0.9882, 0.9525], ["O", 0.643, 0.6913, 0.6183], ["Zr", 0.4933, 0.5919, 0.6523], ["O", 0.268, 0.0635, 0.5766], ["O", 0.378, 0.6733, 0.7057], ["Sc", 0.9817, 0.4908, 0.6946], ["O", 0.6348, 0.1307, 0.4583], ["O", 0.5623, 0.4057, 0.7722], ["O", 0.7912, 0.4831, 0.5672], ["O", 0.1622, 0.6442, 0.7791], ["Sc", 0.5585, 0.8833, 0.6251], ["O", 0.3793, 0.5615, 0.5951], ["O", 0.6076, 0.2391, 0.6921], ["Zr", 0.752, 0.7669, 0.8288], ["O", 0.2096, 0.2033, 0.4901], ["Zr", 0.5311, 0.7411, 0.7467], ["Sc", 0.7666, 0.5061, 0.8882], ["Sc", 0.2426, 0.4183, 0.6297], ["Sc", 0.2625, 0.0058, 0.8885], ["O", 0.6421, 0.3825, 0.8612], ["O", 0.8675, 0.827, 0.7804], ["O", 0.8994, 0.4076, 0.8581], ["Sc", 0.8095, 0.2452, 0.7129], ["O", 0.3276, 0.3283, 0.582], ["O", 0.4495, 0.017, 0.4939], ["Zr", 0.0201, 0.0089, 0.8128], ["Zr", 0.8724, 0.966, 0.6385], ["O", 0.9838, 0.7789, 0.9498], ["O", 0.122, 0.6104, 0.4635], ["O", 0.4111, 0.6303, 0.7876], ["O", 0.7889, 0.0697, 0.6885], ["O", 0.1271, 0.1248, 0.9893], ["O", 0.0913, 0.6957, 0.6857], ["O", 0.2864, 0.7394, 0.5051], ["Sc", 0.9994, 0.2415, 0.6272], ["Sc", 0.0133, 0.7674, 0.8872], ["O", 0.4789, 0.7869, 0.9556], ["O", 0.4055, 0.9092, 0.8592], ["Zr", 0.4858, 0.3892, 0.5648], ["Sc", 0.5224, 0.5184, 0.8251], ["Sc", 0.789, 0.6707, 0.5608], ["O", 0.3341, 0.17, 0.7064], ["O", 0.8072, 0.2601, 0.6304], ["Sc", 0.7327, 0.4926, 0.7518], ["O", 0.7276, 0.7135, 0.502], ["O", 0.9014, 0.9043, 0.8596], ["Sc", 0.6375, 0.1626, 0.629], ["O", 0.8765, 0.6483, 0.8566], ["O", 0.1829, 0.2487, 0.6488], ["Zr", 0.3449, 0.7388, 0.5681], ["O", 0.9691, 0.6371, 0.5545], ["O", 0.9893, 0.2736, 0.9457], ["O", 0.7075, 0.9962, 0.6096], ["O", 0.4896, 0.2897, 0.9532], ["Sc", 0.1243, 0.132, 0.5397], ["O", 0.3944, 0.3991, 0.8556], ["O", 0.9881, 0.2905, 0.6978], ["O", 0.1924, 0.7614, 0.6042], ["Sc", 0.9672, 0.4493, 0.5493], ["Sc", 0.0103, 0.5256, 0.8236], ["Zr", 0.2681, 0.767, 0.8134], ["Sc", 0.4416, 0.0592, 0.5561], ["Sc", 0.7623, 0.7195, 0.6687], ["O", 0.6158, 0.132, 0.8668], ["Sc", 0.5327, 0.0195, 0.8156], ["O", 0.6253, 0.6111, 0.704], ["O", 0.557, 0.2173, 0.5697], ["O", 0.516, 0.49, 0.5079], ["Zr", 0.4999, 0.7736, 0.8924], ["Zr", 0.2614, 0.2441, 0.8206], ["O", 0.141, 0.3788, 0.8479], ["Sc", 0.7725, 0.0168, 0.8903], ["O", 0.1652, 0.4554, 0.7011], ["O", 0.4725, 0.8725, 0.5654], ["O", 0.8723, 0.8734, 0.4636], ["O", 0.6249, 0.1261, 0.9895], ["Sc", 0.7578, 0.4378, 0.6293], ["O", 0.6591, 0.6378, 0.7889], ["O", 0.6704, 0.1046, 0.7795], ["O", 0.3613, 0.6649, 0.869], ["Sc", 0.2561, 0.5107, 0.8847], ["O", 0.1581, 0.1464, 0.7728], ["Zr", 0.4697, 0.2922, 0.7283]]}, "structure_after_r2scan": {"lattice_angstrom": [[10.88, 0.0, 0.0], [0.0, 10.88, 0.0], [0.0, 0.0, 30.321]], "sites_fractional": [["Si", 0.9793, 0.973, 0.4534], ["Si", 0.2673, 0.2625, 0.4459], ["Si", 0.0153, 0.5118, 0.445], ["Si", 0.2247, 0.7144, 0.4551], ["Si", 0.515, 0.0309, 0.4472], ["Si", 0.7222, 0.2168, 0.4304], ["Si", 0.4738, 0.4705, 0.4551], ["Si", 0.7684, 0.7674, 0.4528], ["Si", 0.1275, 0.3739, 0.4024], ["Si", 0.3753, 0.1268, 0.4006], ["Si", 0.1278, 0.8697, 0.4098], ["Si", 0.3753, 0.6208, 0.4093], ["Si", 0.6211, 0.3858, 0.4044], ["Si", 0.8881, 0.1157, 0.4029], ["Si", 0.6217, 0.8729, 0.4088], ["Si", 0.8734, 0.6288, 0.4051], ["Si", 0.0021, 0.2507, 0.3583], ["Si", 0.2472, 0.9954, 0.3602], ["Si", 0.0017, 0.7519, 0.3602], ["Si", 0.2533, 0.5011, 0.3592], ["Si", 0.5007, 0.2523, 0.3576], ["Si", 0.7455, 0.9954, 0.3599], ["Si", 0.4986, 0.7485, 0.3618], ["Si", 0.7522, 0.504, 0.3593], ["Si", 0.125, 0.125, 0.314], ["Si", 0.375, 0.375, 0.314], ["Si", 0.125, 0.625, 0.314], ["Si", 0.375, 0.875, 0.314], ["Si", 0.625, 0.125, 0.314], ["Si", 0.875, 0.375, 0.314], ["Si", 0.625, 0.625, 0.314], ["Si", 0.875, 0.875, 0.314], ["Si", 0.0, 0.0, 0.2691], ["Si", 0.25, 0.25, 0.2691], ["Si", 0.0, 0.5, 0.2691], ["Si", 0.25, 0.75, 0.2691], ["Si", 0.5, 0.0, 0.2691], ["Si", 0.75, 0.25, 0.2691], ["Si", 0.5, 0.5, 0.2691], ["Si", 0.75, 0.75, 0.2691], ["Si", 0.125, 0.375, 0.2243], ["Si", 0.375, 0.125, 0.2243], ["Si", 0.125, 0.875, 0.2243], ["Si", 0.375, 0.625, 0.2243], ["Si", 0.625, 0.375, 0.2243], ["Si", 0.875, 0.125, 0.2243], ["Si", 0.625, 0.875, 0.2243], ["Si", 0.875, 0.625, 0.2243], ["Si", 0.0, 0.25, 0.1794], ["Si", 0.25, 0.0, 0.1794], ["Si", 0.0, 0.75, 0.1794], ["Si", 0.25, 0.5, 0.1794], ["Si", 0.5, 0.25, 0.1794], ["Si", 0.75, 0.0, 0.1794], ["Si", 0.5, 0.75, 0.1794], ["Si", 0.75, 0.5, 0.1794], ["Si", 0.125, 0.125, 0.1346], ["Si", 0.375, 0.375, 0.1346], ["Si", 0.125, 0.625, 0.1346], ["Si", 0.375, 0.875, 0.1346], ["Si", 0.625, 0.125, 0.1346], ["Si", 0.875, 0.375, 0.1346], ["Si", 0.625, 0.625, 0.1346], ["Si", 0.875, 0.875, 0.1346], ["Si", 0.9987, 0.0, 0.0888], ["Si", 0.2501, 0.2514, 0.0884], ["Si", 0.9993, 0.498, 0.0883], ["Si", 0.2507, 0.7503, 0.089], ["Si", 0.4984, 0.9998, 0.0892], ["Si", 0.7529, 0.2511, 0.0893], ["Si", 0.4985, 0.4988, 0.0894], ["Si", 0.7524, 0.7502, 0.0892], ["Si", 0.1243, 0.374, 0.0418], ["Si", 0.3739, 0.1245, 0.0431], ["Si", 0.1241, 0.8744, 0.0438], ["Si", 0.3725, 0.6212, 0.0435], ["Si", 0.6279, 0.3771, 0.0448], ["Si", 0.8775, 0.1288, 0.0428], ["Si", 0.6276, 0.877, 0.0448], ["Si", 0.8752, 0.6246, 0.043], ["Si", 0.0225, 0.2292, 0.9959], ["Si", 0.2282, 0.0179, 0.9993], ["Si", 0.0206, 0.7296, 0.9993], ["Si", 0.2273, 0.5192, 0.9971], ["Si", 0.5241, 0.2312, 0.0024], ["Si", 0.7304, 0.024, 0.0007], ["Si", 0.5217, 0.7288, 0.0038], ["Si", 0.728, 0.5219, 0.9989], ["Sc", 0.9883, 0.2623, 0.8831], ["O", 0.0199, 0.0291, 0.4997], ["Sc", 0.7287, 0.2329, 0.8236], ["O", 0.341, 0.1598, 0.8763], ["Sc", 0.2636, 0.5335, 0.7434], ["O", 0.267, 0.4719, 0.948], ["O", 0.777, 0.3253, 0.7715], ["O", 0.4503, 0.0582, 0.6297], ["O", 0.5987, 0.6302, 0.8723], ["O", 0.8534, 0.5884, 0.6505], ["O", 0.0459, 0.4739, 0.6204], ["Sc", 0.2601, 0.0145, 0.7478], ["O", 0.8496, 0.798, 0.6117], ["Sc", 0.1444, 0.2679, 0.7186], ["O", 0.6037, 0.8504, 0.6989], ["O", 0.9528, 0.4382, 0.4852], ["O", 0.9091, 0.5641, 0.7562], ["O", 0.7701, 0.4745, 0.9503], ["Sc", 0.0023, 0.673, 0.6163], ["O", 0.1257, 0.6268, 0.9867], ["O", 0.1105, 0.1188, 0.8587], ["Sc", 0.2667, 0.088, 0.6425], ["O", 0.8891, 0.0516, 0.7719], ["O", 0.7706, 0.4242, 0.6949], ["Zr", 0.7433, 0.9543, 0.7457], ["O", 0.3801, 0.1174, 0.7911], ["Sc", 0.9893, 0.746, 0.7448], ["O", 0.6233, 0.6268, 0.9875], ["O", 0.394, 0.768, 0.6373], ["O", 0.9921, 0.0617, 0.6234], ["O", 0.2728, 0.9661, 0.9515], ["O", 0.5991, 0.8637, 0.7869], ["O", 0.1322, 0.8647, 0.8615], ["O", 0.0887, 0.6093, 0.87], ["O", 0.6288, 0.8752, 0.872], ["O", 0.009, 0.2753, 0.5642], ["O", 0.2208, 0.9516, 0.6852], ["O", 0.3726, 0.3611, 0.4625], ["O", 0.5559, 0.4394, 0.6189], ["Sc", 0.2293, 0.7769, 0.6705], ["O", 0.2761, 0.3531, 0.7667], ["O", 0.3787, 0.4289, 0.6823], ["O", 0.3534, 0.8563, 0.768], ["O", 0.1072, 0.8844, 0.7766], ["Zr", 0.4863, 0.2671, 0.8912], ["O", 0.861, 0.8458, 0.6979], ["O", 0.8609, 0.1392, 0.8592], ["O", 0.7818, 0.9809, 0.9529], ["O", 0.6203, 0.6961, 0.6178], ["Zr", 0.472, 0.5931, 0.6506], ["O", 0.2457, 0.0642, 0.5763], ["O", 0.3547, 0.6611, 0.7053], ["Sc", 0.9615, 0.4882, 0.694], ["O", 0.631, 0.13, 0.4581], ["O", 0.5344, 0.4075, 0.7683], ["O", 0.7757, 0.486, 0.5669], ["O", 0.1395, 0.6371, 0.782], ["Sc", 0.5335, 0.8884, 0.6266], ["O", 0.3661, 0.5694, 0.5919], ["O", 0.5869, 0.2383, 0.69], ["Zr", 0.7264, 0.7584, 0.8302], ["O", 0.2166, 0.204, 0.4908], ["Zr", 0.5071, 0.7358, 0.7471], ["Sc", 0.7466, 0.4986, 0.8883], ["Sc", 0.2205, 0.4146, 0.6316], ["Sc", 0.2447, 0.0003, 0.8905], ["O", 0.6221, 0.3763, 0.8591], ["O", 0.8368, 0.8094, 0.7799], ["O", 0.8761, 0.3945, 0.8567], ["Sc", 0.7849, 0.2441, 0.711], ["O", 0.3004, 0.3399, 0.5798], ["O", 0.4453, 0.0146, 0.493], ["Zr", 0.0004, 0.0024, 0.8178], ["Zr", 0.8504, 0.9664, 0.6411], ["O", 0.9716, 0.7772, 0.9517], ["O", 0.118, 0.6106, 0.4639], ["O", 0.388, 0.626, 0.7888], ["O", 0.7705, 0.0656, 0.6922], ["O", 0.1257, 0.1223, 0.9857], ["O", 0.0691, 0.6894, 0.6879], ["O", 0.275, 0.7451, 0.5049], ["Sc", 0.9787, 0.2417, 0.627], ["Sc", 0.9918, 0.7587, 0.8895], ["O", 0.4684, 0.7825, 0.9568], ["O", 0.3811, 0.8989, 0.858], ["Zr", 0.4612, 0.3967, 0.5621], ["Sc", 0.5011, 0.5103, 0.824], ["Sc", 0.7724, 0.6741, 0.56], ["O", 0.3129, 0.1655, 0.7071], ["O", 0.7855, 0.2595, 0.63], ["Sc", 0.7113, 0.4893, 0.7509], ["O", 0.723, 0.7154, 0.5], ["O", 0.8773, 0.8926, 0.8597], ["Sc", 0.6117, 0.1675, 0.6261], ["O", 0.8533, 0.6381, 0.857], ["O", 0.1632, 0.2462, 0.6495], ["Zr", 0.3226, 0.7449, 0.5686], ["O", 0.9538, 0.6379, 0.5557], ["O", 0.9818, 0.2737, 0.9467], ["O", 0.6844, 0.9991, 0.6124], ["O", 0.4823, 0.2895, 0.9544], ["Sc", 0.113, 0.1412, 0.5371], ["O", 0.3746, 0.3922, 0.8555], ["O", 0.966, 0.2874, 0.6979], ["O", 0.1701, 0.7587, 0.6064], ["Sc", 0.9513, 0.4514, 0.5488], ["Sc", 0.9896, 0.5184, 0.8251], ["Zr", 0.2478, 0.7647, 0.8151], ["Sc", 0.4188, 0.063, 0.5539], ["Sc", 0.7377, 0.7209, 0.6688], ["O", 0.6008, 0.1287, 0.8689], ["Sc", 0.514, 0.0137, 0.8196], ["O", 0.6029, 0.6091, 0.7027], ["O", 0.5301, 0.2219, 0.5677], ["O", 0.5109, 0.4945, 0.5066], ["Zr", 0.4774, 0.7656, 0.8938], ["Zr", 0.2458, 0.2377, 0.8216], ["O", 0.1211, 0.3727, 0.8479], ["Sc", 0.7533, 0.0091, 0.892], ["O", 0.1425, 0.4504, 0.7038], ["O", 0.4497, 0.8782, 0.5669], ["O", 0.8711, 0.8737, 0.4632], ["O", 0.6237, 0.1256, 0.9873], ["Sc", 0.737, 0.439, 0.6282], ["O", 0.6359, 0.6301, 0.7887], ["O", 0.6516, 0.0954, 0.7833], ["O", 0.3362, 0.6594, 0.8704], ["Sc", 0.2359, 0.5043, 0.8863], ["O", 0.137, 0.1439, 0.7739], ["Zr", 0.4452, 0.2965, 0.7236]]}, "definitions": "The barrier for holes is the channel's valence edge less the insulator's, and that for electrons is the insulator's conduction edge less the channel's. By our own rule, the glass's valence edge passes over one filled level for every 20 anions, which in oxides usually puts it 0.2 to 0.7 eV under the highest, and with nitrogen can put it further. Its conduction edge passes over up to as many empty levels that are spread over fewer than ten atoms.", "run_times": ["r²SCAN and HSE06 on the channel's crystal in our DFT code (8 atoms): 26 s on 16 vCPUs (Intel Xeon).", "melt, quench and vibrations of the glass with PET-MAD, 6 runs (106 atoms): 1,448 to 1,593 s each on 4 vCPUs (AMD EPYC, Intel Xeon).", "r²SCAN relaxation of the glass in our DFT code, 6 runs (106 atoms): 140 to 406 s each on 16 vCPUs (AMD EPYC, Intel Xeon).", "levels of the glass in our DFT code, once with HSE06 and twice with dielectric-dependent PBE0, 6 runs (106 atoms): 230 to 471 s each on 16 vCPUs (AMD EPYC, Intel Xeon).", "melt and quench of the insulator on the channel with PET-MAD, 10 runs (218 atoms): 555 to 1,508 s each on 16 vCPUs (AMD EPYC, Intel Xeon).", "r²SCAN relaxation of the stack in our DFT code, 10 runs (218 atoms): 106 to 323 s each on 16 vCPUs (AMD EPYC, Intel Xeon)."]}